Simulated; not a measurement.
{"formula": "Sc4CoZn3", "space_group": "P4/mmm", "property": "phonon-limited electrical resistivity", "method": {"name": "An attempt at harmonic phonons and their coupling to each spin's electrons by linear response in PBEsol, without spin–orbit coupling, and then at the Boltzmann equation with the spins held as they came out, whose result our own script scales to the converged plasma energies", "program": "dft"}, "notes": ["Magnons and disorder of the spins are left out. They add to the resistivity and mix the two spins' currents, the more so the nearer the ordering temperature is, which isn't calculated here.", "These numbers are for spins that are held in order, which can itself make directions differ. If the real crystal orders only below 300 K, or not at all, then at 300 K its current isn't polarised, and any disordered moments may scatter more than the phonons do.", "It's in PBEsol since we don't run r²SCAN's linear response on magnets.", "The remaining notes are on the crystal's structure and ground state.", "r²SCAN puts the magnetic metals Cr, Fe and Co too low in energy beside many of their compounds, so one that has been made can seem unstable, most of all where that element is among its competing phases.", "r²SCAN can give a metal moments that are too large, or that the real one lacks, and can choose the wrong order."], "caution": "Some of these results are doubtful; see the notes after them.", "values": {"resistivity_300K_microohm_cm": null}, "structure": {"cell": {"a": 3.274, "c": 13.272}, "sites": [["Sc", "2g", 0, 0, 0.1135], ["Sc", "2g", 0, 0, 0.3721], ["Co", "1c", 0.5, 0.5, 0], ["Zn", "1d", 0.5, 0.5, 0.5], ["Zn", "2h", 0.5, 0.5, 0.2432]], "relaxed_in": "r²SCAN", "starting_structure": "a calculated one from the Alexandria database"}, "ground_state": {"method": "r²SCAN", "program": "dft", "energy_above_hull_meV_per_atom": 3, "magnetic_order": "antiferromagnetic"}, "notes_on_the_results": {"notes": ["No value is given. PBEsol loses or turns 55% of its moments, so the response would be of another state than the ground state's. Either state may be the real one.", "The run's numbers follow all the same. They may be far off.", "The DFT code relaxed the crystal again in PBEsol, starting from the ground state's magnetic order, where its volume is 3.7% smaller. The moments within its atoms' spheres are 58% below the ground state's. Linear response gave its harmonic phonons and their coupling to each spin's electrons, on a mesh that stands for a supercell 13 Å wide.", "With the spins held as they came out, the Boltzmann equation gives a perfect crystal 30.5 μΩ cm from phonons at 300 K, as the inverse of its mean conductivity. It is 29.8 in the plane of a and b, and 32.0 along c. The mean free path, weighted by the current, is 4.54 nm.", "Carriers, in PBEsol: those of each spin have a plasma energy of 2.80 eV and 0.36 states per eV per atom, with λ = 0.36 and λ_tr = 0.43. λ_tr counts each collision by how much it turns the current.", "The two spins conduct alike along every direction, so the current isn't polarised.", "By Drude's formula, the resistivity is scaled from the plasma energies on the Fermi surface's mesh to the converged ones. On half as many points along each axis of that mesh, it differs by up to 4%. For any spin that carries much of the current, the full mesh's density of states is within 3% of the converged one. The phonons' own mesh wasn't refined. At q = (0, 0, 0.25), q = (0.5, 0, 0.25) and q = (0.5, 0.5, 0.25) in the reciprocal axes of the cell that is given, where a distortion would double the magnetic cell, the phonons are merely interpolated, so an instability there could be missed."], "on_the_method": {"known_error": "It leaves out magnons and disorder of the spins, and in our tests it gave 0.24 to 0.79 times the measured resistivities of seven magnets that are ordered at 300 K, and Fe's current a polarisation of 21%, against 77% measured in a film (arXiv:2412.20531). Those runs had passed the checks that this one failed."}}, "run_times": {"this_property": ["PBEsol single point (16 atoms, 49 k-points, spin-polarised): 15 s on 4 vCPUs (Intel Xeon).", "PBEsol single point (16 atoms, 324 k-points, spin-polarised): 16 s on 16 vCPUs (Intel Xeon).", "PBEsol relaxation (16 atoms, 128 k-points, spin-polarised, 5 steps): 16 s on 16 vCPUs (Intel Xeon).", "PBEsol DFPT electron–phonon coupling with its ground state and Boltzmann resistivity (16 atoms, 432 k-points, 16-point q-mesh, 8,192-point fine k- and q-mesh, spin-polarised): 5.6 h on 60 vCPUs (Intel Xeon).", "Together these used 339 vCPU-hours."]}}